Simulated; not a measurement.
{"formula": "AlRhIrO6", "space_group": "P-31c", "property": "relaxed structure and formation energy", "method": {"name": "r²SCAN", "program": "Our DFT code, and our DFT code for spin–orbit coupling, in r²SCAN's locally collinear form", "known_error": "On oxides and halides in our tests, it missed measured formation enthalpies by 0.07 eV per atom and volumes by 1% on average. Its competing phases and elements may have used any of our builds. Put on one zero, their energies agreed within 0.13 meV per atom in nine of ten, but about one magnetic run in fifty ended in another state."}, "notes": ["A learned potential took the relaxation's first steps, and DFT finished it. No distortion of lower symmetry was looked for, except any that an order of spins or orbitals brings, so the crystal may be unstable against one.", "The hull is built from a list of measured and predicted phases of these elements, in the same method. Most of those were relaxed by a learned potential and then loosely by DFT, which in a few left the potential's cell as it was.", "In our tests the cohesive energies of 22 transition metals missed by 0.4 eV per atom on average, and a compound carries its elements' errors in proportion.", "The formation energy is relative to fcc Al, fcc Rh, fcc Ir and O₂ molecules.", "Our list of phases has no other structure of this formula, so none was compared.", "Without a U, r²SCAN can turn an insulating oxide or halide with moments into a metal.", "The magnetic orders were compared without spin–orbit coupling, which is strong on Rh and Ir, and can change which is lowest.", "r²SCAN can give a metal moments that are too large, or that the real one lacks, and can choose the wrong order."], "values": {"formation_energy_eV_per_atom": -1.483, "energy_above_hull_meV_per_atom": 94, "cohesive_energy_eV_per_atom": 5.17, "band_gap_eV": 0.0, "states_at_fermi_level_per_eV_per_atom": null, "unenhanced_sommerfeld_coefficient_mJ_per_K2_per_mol_of_atoms": null, "density_g_per_cm3": 7.85, "volume_Å3_per_atom": 9.83, "magnetic_order": "ferromagnetic", "kind_of_order_is_decided_in_this_method": true, "net_moment_μB_per_formula_unit": 2.89, "formation_energy_with_spin_orbit_eV_per_atom": -1.495, "band_gap_with_spin_orbit_eV": 0.0, "states_at_fermi_level_with_spin_orbit_per_eV_per_atom": null, "dimensions_of_bonding": 3, "is_polar": false, "nearest_neighbours_Å": {"Al–O": 1.88, "Ir–O": 1.95, "Rh–O": 2.01}, "neighbours": {"Al": "6 O at 1.88 Å [AlO₆ octahedron, angles 86 to 94°]", "Rh": "6 O at 2.01 Å [RhO₆ octahedron, angles 86 to 94°]", "Ir": "6 O at 1.95 Å [IrO₆ octahedron, angles 82 to 95°]", "O": "1 Al at 1.88 Å, 1 Ir at 1.95 Å and 1 Rh at 2.01 Å"}, "shortest_distances_of_other_pairs_Å": {"Al–Ir": 2.85, "Al–Rh": 3.54, "Rh–Ir": 3.54}, "lowest_mixture_of_other_formulas": [{"formula": "Rh2IrO6", "space_group": "P4_2/mnm", "share_of_atoms": 0.5, "formation_energy_eV_per_atom": -0.979, "structure_is_by_analogy": true}, {"formula": "AlIrO4", "space_group": "I4_1md", "share_of_atoms": 0.333, "formation_energy_eV_per_atom": -1.879, "structure_is_from": "Alexandria"}, {"formula": "Al2O3", "space_group": "R-3c", "share_of_atoms": 0.139, "formation_energy_eV_per_atom": -3.308, "structure_is_from": "the Materials Project"}, {"formula": "O2", "space_group": "C2/m", "share_of_atoms": 0.028, "formation_energy_eV_per_atom": -0.028, "structure_is_from": "the Materials Project"}], "energy_above_that_mixture_meV_per_atom": 94}, "structure": {"cell": {"a": 4.934, "c": 8.393}, "sites": [["Al", "2c", "1/3", "2/3", 0.25], ["Rh", "2b", 0, 0, 0], ["Ir", "2d", "2/3", "1/3", 0.25], ["O", "12i", 0.0118, 0.3482, 0.1292]], "relaxed_in": "r²SCAN", "before_relaxation": {"source": "a calculated one from the Alexandria database", "space_group": "P-31c", "cell": {"a": 4.992, "c": 8.475}, "sites": [["Al", "2c", "1/3", "2/3", 0.25], ["Rh", "2b", 0, 0, 0], ["Ir", "2d", "2/3", "1/3", 0.25], ["O", "12i", 0.0118, 0.3498, 0.1288]]}}, "notes_on_the_results": {"notes": ["The values with spin–orbit coupling rest on a further run, with no atom moved and the spins started along c. All the others leave it out. In our tests on six compounds, our DFT code and VASP differed by 0.01 eV per atom on average in the coupling's effect on the formation energy. The states vary steeply with energy near the Fermi level, so their average can be far from the density at that level itself.", "Through its 6 O, Al shares edges with 3 Ir, and corners with 6 Rh. Through its 6 O, Rh shares corners with 6 Al and 6 Ir. Through its 6 O, Ir shares edges with 3 Al, and corners with 6 Rh.", "It has no gap, as the valence and conduction bands overlap, by at least 0.16 eV.", "With spin–orbit coupling it has no gap, as the valence and conduction bands, of both spins together, overlap by at least 0.24 eV. Without it there is none, as they overlap by at least 0.16 eV. The two overlaps come from different k-points, so a change in them needn't all be the coupling's.", "With spin–orbit coupling, Ir's spin density can point many ways within each atom, and r²SCAN has no unique form for that. The run with it takes the locally collinear form, which follows the spin's direction at each point. The gap and Ir's spin can depend strongly on that choice, and on the code. The projected form, which is our DFT code's default and takes only the spin along one axis, tends to give narrower gaps, and the multicollinear form wider ones. None is known to be the most accurate. We haven't tested this form's energies or densities of states against another code.", "No value is given for the states at the Fermi level or the Sommerfeld coefficient, since the states vary too steeply with energy there for an average to describe them."]}, "run_times": {"relaxation_and_ground_state": ["The learned potential PET-MAD, first guess at the structure, which DFT may not use (18 atoms): 13 s on 4 vCPUs (AMD EPYC).", "Our DFT code, r²SCAN single point, 5 runs (18 atoms): from 20 s (196 k-points, light settings) to 41 s (196 k-points, spin-polarised, light settings) on 4 vCPUs (Intel Xeon), summing to 2.5 min.", "Our DFT code, r²SCAN single point, 8 runs (spin-polarised): from 9 s (18 atoms, 196 k-points, light settings) to 44 s (36 atoms, 96 k-points, light settings) on 16 vCPUs, summing to 3.3 min.", "Our DFT code, r²SCAN relaxation, 2 runs (spin-polarised): 21 s (18 atoms, 320 k-points, 6 steps) and 38 s (36 atoms, 128 k-points, 5 steps) on 16 vCPUs.", "Our DFT code, r²SCAN single point (18 atoms, 196 k-points, spin-polarised, light settings): 83 s on 4 vCPUs (Intel Xeon).", "Our DFT code, r²SCAN single point with band energies, 5 runs (18 atoms, 600 k-points, spin-polarised): from 14 s (bands at 151 k-points) to 45 s (bands at 476 k-points) on 16 vCPUs, summing to 2.0 min.", "Our DFT code, r²SCAN single point with band energies (18 atoms, 144 k-points, bands at 20 k-points, with the density of states on a finer mesh, spin-polarised): 2.9 min on 4 vCPUs (Intel Xeon).", "Our DFT code, r²SCAN+SOC single point with band energies (18 atoms, 144 k-points, bands at 20 k-points, with a search for the band edges over many further k-points, with the density of states on a finer mesh): 16 min on 4 vCPUs (Intel Xeon).", "Together these used 3.2 vCPU-hours."]}}